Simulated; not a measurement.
{"series": "exchange with a surface group, as the site's atoms change (reaction: GaCl₃(g) + H* → GaCl₂* + HCl(g); crystal: Si; face: (001)-2×1; cover of the other sites: H)", "what_changes": "the site's atoms", "about": "These values are gathered from the members' own records, and the series may have further members that aren't given here. A pair of members is compared in the methods that have both. The methods disagree on it if two put it in opposite orders, each by more than any stated margin, and it's otherwise too close to tell if one is within that margin. Signs are counted likewise. A percentage is null where the mean size is within the margin. Agreement between methods doesn't show that they're right.", "quantities": [{"quantity": "the barrier from the lowest earlier minimum on the surface to the saddle, in eV", "methods_and_checks": ["Plane-wave PAW DFT on slabs in the DFT code, with no zero-point terms. A learned potential proposed the structures, r²SCAN+rVV10 converged them, and any other method is a single point on those. This sort of step hasn't been checked against measurements. Where 17 of our saddles' energies from the gas were set against experiments, mostly for small molecules on silicon and metals, r²SCAN+rVV10 was off by 0.38 eV on average (70% of their mean size), and too low in 16. On the same structures the error was 0.30 eV (55%) in rev-vdW-DF2, 0.28 eV (51%) in RPBE. RPBE has no dispersion term, so can put a state that dispersion binds, as it does a large adsorbed molecule, far too high. The methods' agreement is therefore also counted without it. A value “on a cluster” is a hybrid's on the slab, corrected to the named method on a cluster that is cut from it, and so isn't independent of that hybrid's."], "members": [{"member": "at a surface Ge atom next to Ge", "r²SCAN+rVV10": 1.09, "CCSD(T) on a cluster": 1.29, "HSE06-D3(BJ)": 1.1, "rev-vdW-DF2": 1.01, "RPBE": 1.13, "ωB97M-V": 1.34}, {"member": "at a surface Ge atom next to Si", "r²SCAN+rVV10": 1.09, "CCSD(T) on a cluster": 1.29, "HSE06-D3(BJ)": 1.09, "rev-vdW-DF2": 1.01, "RPBE": 1.13, "ωB97M-V": 1.34}, {"member": "at a surface Si atom", "r²SCAN+rVV10": 1.19, "CCSD(T) on a cluster": 1.47, "HSE06-D3(BJ)": 1.2, "rev-vdW-DF2": 1.12, "RPBE": 1.26, "ωB97M-V": 1.49}], "agreement": {"margin": 0.03, "all methods but CCSD(T) on a cluster and RPBE": {"on_each_member's_sign": {"agree": 3, "disagree": 0}, "on_each_pair's_order": {"agree": 2, "disagree": 0, "too_close_to_tell": 1}}, "all methods": {"on_each_member's_sign": {"agree": 3, "disagree": 0}, "on_each_pair's_order": {"agree": 2, "disagree": 0, "too_close_to_tell": 1}}, "HSE06-D3(BJ) against r²SCAN+rVV10": {"on_each_member's_sign": {"agree": 3, "disagree": 0}, "on_each_pair's_order": {"agree": 2, "disagree": 0, "too_close_to_tell": 1}, "mean_difference": 0.00667, "mean_absolute_difference_as_percent_of_the_mean_size": 0.6, "mean_absolute_difference_in_changes_between_members_as_percent_of_their_mean_size": 10.0}, "rev-vdW-DF2 against r²SCAN+rVV10": {"on_each_member's_sign": {"agree": 3, "disagree": 0}, "on_each_pair's_order": {"agree": 2, "disagree": 0, "too_close_to_tell": 1}, "mean_difference": -0.0767, "mean_absolute_difference_as_percent_of_the_mean_size": 6.8, "mean_absolute_difference_in_changes_between_members_as_percent_of_their_mean_size": 10.0}, "ωB97M-V against r²SCAN+rVV10": {"on_each_member's_sign": {"agree": 3, "disagree": 0}, "on_each_pair's_order": {"agree": 2, "disagree": 0, "too_close_to_tell": 1}, "mean_difference": 0.267, "mean_absolute_difference_as_percent_of_the_mean_size": 23.7, "mean_absolute_difference_in_changes_between_members_as_percent_of_their_mean_size": 50.0}, "CCSD(T) on a cluster against r²SCAN+rVV10": {"on_each_member's_sign": {"agree": 3, "disagree": 0}, "on_each_pair's_order": {"agree": 2, "disagree": 0, "too_close_to_tell": 1}, "mean_difference": 0.227, "mean_absolute_difference_as_percent_of_the_mean_size": 20.2, "mean_absolute_difference_in_changes_between_members_as_percent_of_their_mean_size": 80.0}, "RPBE against r²SCAN+rVV10": {"on_each_member's_sign": {"agree": 3, "disagree": 0}, "on_each_pair's_order": {"agree": 2, "disagree": 0, "too_close_to_tell": 1}, "mean_difference": 0.05, "mean_absolute_difference_as_percent_of_the_mean_size": 4.5, "mean_absolute_difference_in_changes_between_members_as_percent_of_their_mean_size": 30.0}}}, {"quantity": "the largest rise on the whole way from the reactants to the products, any desorption included, in eV", "methods_and_checks": ["Plane-wave PAW DFT on slabs in the DFT code, with no zero-point terms. A learned potential proposed the structures, r²SCAN+rVV10 converged them, and any other method is a single point on those. This sort of step hasn't been checked against measurements. Where 17 of our saddles' energies from the gas were set against experiments, mostly for small molecules on silicon and metals, r²SCAN+rVV10 was off by 0.38 eV on average (70% of their mean size), and too low in 16. On the same structures the error was 0.30 eV (55%) in rev-vdW-DF2, 0.28 eV (51%) in RPBE. RPBE has no dispersion term, so can put a state that dispersion binds, as it does a large adsorbed molecule, far too high. The methods' agreement is therefore also counted without it. A value “on a cluster” is a hybrid's on the slab, corrected to the named method on a cluster that is cut from it, and so isn't independent of that hybrid's."], "members": [{"member": "at a surface Ge atom next to Ge", "r²SCAN+rVV10": 1.09, "CCSD(T) on a cluster": 1.29, "HSE06-D3(BJ)": 1.1, "rev-vdW-DF2": 1.01, "RPBE": 1.21, "ωB97M-V": 1.34}, {"member": "at a surface Ge atom next to Si", "r²SCAN+rVV10": 1.09, "CCSD(T) on a cluster": 1.29, "HSE06-D3(BJ)": 1.09, "rev-vdW-DF2": 1.01, "RPBE": 1.22, "ωB97M-V": 1.34}, {"member": "at a surface Si atom", "r²SCAN+rVV10": 1.19, "CCSD(T) on a cluster": 1.47, "HSE06-D3(BJ)": 1.2, "rev-vdW-DF2": 1.12, "RPBE": 1.39, "ωB97M-V": 1.49}], "agreement": {"margin": 0.03, "all methods but CCSD(T) on a cluster and RPBE": {"on_each_member's_sign": {"agree": 3, "disagree": 0}, "on_each_pair's_order": {"agree": 2, "disagree": 0, "too_close_to_tell": 1}}, "all methods": {"on_each_member's_sign": {"agree": 3, "disagree": 0}, "on_each_pair's_order": {"agree": 2, "disagree": 0, "too_close_to_tell": 1}}, "HSE06-D3(BJ) against r²SCAN+rVV10": {"on_each_member's_sign": {"agree": 3, "disagree": 0}, "on_each_pair's_order": {"agree": 2, "disagree": 0, "too_close_to_tell": 1}, "mean_difference": 0.00667, "mean_absolute_difference_as_percent_of_the_mean_size": 0.6, "mean_absolute_difference_in_changes_between_members_as_percent_of_their_mean_size": 10.0}, "rev-vdW-DF2 against r²SCAN+rVV10": {"on_each_member's_sign": {"agree": 3, "disagree": 0}, "on_each_pair's_order": {"agree": 2, "disagree": 0, "too_close_to_tell": 1}, "mean_difference": -0.0767, "mean_absolute_difference_as_percent_of_the_mean_size": 6.8, "mean_absolute_difference_in_changes_between_members_as_percent_of_their_mean_size": 10.0}, "ωB97M-V against r²SCAN+rVV10": {"on_each_member's_sign": {"agree": 3, "disagree": 0}, "on_each_pair's_order": {"agree": 2, "disagree": 0, "too_close_to_tell": 1}, "mean_difference": 0.267, "mean_absolute_difference_as_percent_of_the_mean_size": 23.7, "mean_absolute_difference_in_changes_between_members_as_percent_of_their_mean_size": 50.0}, "CCSD(T) on a cluster against r²SCAN+rVV10": {"on_each_member's_sign": {"agree": 3, "disagree": 0}, "on_each_pair's_order": {"agree": 2, "disagree": 0, "too_close_to_tell": 1}, "mean_difference": 0.227, "mean_absolute_difference_as_percent_of_the_mean_size": 20.2, "mean_absolute_difference_in_changes_between_members_as_percent_of_their_mean_size": 80.0}, "RPBE against r²SCAN+rVV10": {"on_each_member's_sign": {"agree": 3, "disagree": 0}, "on_each_pair's_order": {"agree": 2, "disagree": 0, "too_close_to_tell": 1}, "mean_difference": 0.15, "mean_absolute_difference_as_percent_of_the_mean_size": 13.4, "mean_absolute_difference_in_changes_between_members_as_percent_of_their_mean_size": 80.0}}}, {"quantity": "the saddle's energy from the gas, in eV", "methods_and_checks": ["Plane-wave PAW DFT on slabs in the DFT code, with no zero-point terms. A learned potential proposed the structures, r²SCAN+rVV10 converged them, and any other method is a single point on those. This sort of step hasn't been checked against measurements. Where 17 of our saddles' energies from the gas were set against experiments, mostly for small molecules on silicon and metals, r²SCAN+rVV10 was off by 0.38 eV on average (70% of their mean size), and too low in 16. On the same structures the error was 0.30 eV (55%) in rev-vdW-DF2, 0.28 eV (51%) in RPBE. RPBE has no dispersion term, so can put a state that dispersion binds, as it does a large adsorbed molecule, far too high. The methods' agreement is therefore also counted without it. A value “on a cluster” is a hybrid's on the slab, corrected to the named method on a cluster that is cut from it, and so isn't independent of that hybrid's."], "members": [{"member": "at a surface Ge atom next to Ge", "r²SCAN+rVV10": 0.37, "CCSD(T) on a cluster": 0.61, "HSE06-D3(BJ)": 0.26, "rev-vdW-DF2": 0.36, "RPBE": 1.21, "ωB97M-V": 0.64}, {"member": "at a surface Ge atom next to Si", "r²SCAN+rVV10": 0.37, "CCSD(T) on a cluster": 0.61, "HSE06-D3(BJ)": 0.26, "rev-vdW-DF2": 0.36, "RPBE": 1.22, "ωB97M-V": 0.64}, {"member": "at a surface Si atom", "r²SCAN+rVV10": 0.53, "CCSD(T) on a cluster": 0.82, "HSE06-D3(BJ)": 0.4, "rev-vdW-DF2": 0.52, "RPBE": 1.39, "ωB97M-V": 0.82}], "agreement": {"margin": 0.03, "all methods but CCSD(T) on a cluster and RPBE": {"on_each_member's_sign": {"agree": 3, "disagree": 0}, "on_each_pair's_order": {"agree": 2, "disagree": 0, "too_close_to_tell": 1}}, "all methods": {"on_each_member's_sign": {"agree": 3, "disagree": 0}, "on_each_pair's_order": {"agree": 2, "disagree": 0, "too_close_to_tell": 1}}, "HSE06-D3(BJ) against r²SCAN+rVV10": {"on_each_member's_sign": {"agree": 3, "disagree": 0}, "on_each_pair's_order": {"agree": 2, "disagree": 0, "too_close_to_tell": 1}, "mean_difference": -0.117, "mean_absolute_difference_as_percent_of_the_mean_size": 27.6, "mean_absolute_difference_in_changes_between_members_as_percent_of_their_mean_size": 12.5}, "rev-vdW-DF2 against r²SCAN+rVV10": {"on_each_member's_sign": {"agree": 3, "disagree": 0}, "on_each_pair's_order": {"agree": 2, "disagree": 0, "too_close_to_tell": 1}, "mean_difference": -0.01, "mean_absolute_difference_as_percent_of_the_mean_size": 2.4, "mean_absolute_difference_in_changes_between_members_as_percent_of_their_mean_size": 0.0}, "ωB97M-V against r²SCAN+rVV10": {"on_each_member's_sign": {"agree": 3, "disagree": 0}, "on_each_pair's_order": {"agree": 2, "disagree": 0, "too_close_to_tell": 1}, "mean_difference": 0.277, "mean_absolute_difference_as_percent_of_the_mean_size": 65.4, "mean_absolute_difference_in_changes_between_members_as_percent_of_their_mean_size": 12.5}, "CCSD(T) on a cluster against r²SCAN+rVV10": {"on_each_member's_sign": {"agree": 3, "disagree": 0}, "on_each_pair's_order": {"agree": 2, "disagree": 0, "too_close_to_tell": 1}, "mean_difference": 0.257, "mean_absolute_difference_as_percent_of_the_mean_size": 60.6, "mean_absolute_difference_in_changes_between_members_as_percent_of_their_mean_size": 31.2}, "RPBE against r²SCAN+rVV10": {"on_each_member's_sign": {"agree": 3, "disagree": 0}, "on_each_pair's_order": {"agree": 2, "disagree": 0, "too_close_to_tell": 1}, "mean_difference": 0.85, "mean_absolute_difference_as_percent_of_the_mean_size": 200.8, "mean_absolute_difference_in_changes_between_members_as_percent_of_their_mean_size": 12.5}}}, {"quantity": "the adsorption energy, in eV", "methods_and_checks": ["Plane-wave PAW DFT on slabs in the DFT code, with no zero-point terms. A learned potential proposed the structures, r²SCAN+rVV10 converged them, and any other method is a single point on those. This sort of step hasn't been checked against measurements. Where 17 of our saddles' energies from the gas were set against experiments, mostly for small molecules on silicon and metals, r²SCAN+rVV10 was off by 0.38 eV on average (70% of their mean size), and too low in 16. On the same structures the error was 0.30 eV (55%) in rev-vdW-DF2, 0.28 eV (51%) in RPBE. RPBE has no dispersion term, so can put a state that dispersion binds, as it does a large adsorbed molecule, far too high. The methods' agreement is therefore also counted without it. A value “on a cluster” is a hybrid's on the slab, corrected to the named method on a cluster that is cut from it, and so isn't independent of that hybrid's."], "members": [{"member": "at a surface Ge atom next to Ge", "r²SCAN+rVV10": -0.72, "CCSD(T) on a cluster": -0.68, "HSE06-D3(BJ)": -0.84, "rev-vdW-DF2": -0.65, "RPBE": 0.08, "ωB97M-V": -0.69}, {"member": "at a surface Ge atom next to Si", "r²SCAN+rVV10": -0.72, "CCSD(T) on a cluster": -0.69, "HSE06-D3(BJ)": -0.84, "rev-vdW-DF2": -0.65, "RPBE": 0.08, "ωB97M-V": -0.7}, {"member": "at a surface Si atom", "r²SCAN+rVV10": -0.66, "CCSD(T) on a cluster": -0.66, "HSE06-D3(BJ)": -0.8, "rev-vdW-DF2": -0.6, "RPBE": 0.13, "ωB97M-V": -0.66}], "agreement": {"margin": 0.03, "all methods but CCSD(T) on a cluster and RPBE": {"on_each_member's_sign": {"agree": 3, "disagree": 0}, "on_each_pair's_order": {"agree": 1, "disagree": 0, "too_close_to_tell": 2}}, "all methods": {"on_each_member's_sign": {"agree": 0, "disagree": 3}, "on_each_pair's_order": {"agree": 0, "disagree": 0, "too_close_to_tell": 3}}, "HSE06-D3(BJ) against r²SCAN+rVV10": {"on_each_member's_sign": {"agree": 3, "disagree": 0}, "on_each_pair's_order": {"agree": 2, "disagree": 0, "too_close_to_tell": 1}, "mean_difference": -0.127, "mean_absolute_difference_as_percent_of_the_mean_size": 18.1, "mean_absolute_difference_in_changes_between_members_as_percent_of_their_mean_size": 33.3}, "rev-vdW-DF2 against r²SCAN+rVV10": {"on_each_member's_sign": {"agree": 3, "disagree": 0}, "on_each_pair's_order": {"agree": 2, "disagree": 0, "too_close_to_tell": 1}, "mean_difference": 0.0667, "mean_absolute_difference_as_percent_of_the_mean_size": 9.5, "mean_absolute_difference_in_changes_between_members_as_percent_of_their_mean_size": 16.7}, "ωB97M-V against r²SCAN+rVV10": {"on_each_member's_sign": {"agree": 3, "disagree": 0}, "on_each_pair's_order": {"agree": 1, "disagree": 0, "too_close_to_tell": 2}, "mean_difference": 0.0167, "mean_absolute_difference_as_percent_of_the_mean_size": 2.4, "mean_absolute_difference_in_changes_between_members_as_percent_of_their_mean_size": 50.0}, "CCSD(T) on a cluster against r²SCAN+rVV10": {"on_each_member's_sign": {"agree": 3, "disagree": 0}, "on_each_pair's_order": {"agree": 0, "disagree": 0, "too_close_to_tell": 3}, "mean_difference": 0.0233, "mean_absolute_difference_as_percent_of_the_mean_size": 3.3, "mean_absolute_difference_in_changes_between_members_as_percent_of_their_mean_size": 66.7}, "RPBE against r²SCAN+rVV10": {"on_each_member's_sign": {"agree": 0, "disagree": 3}, "on_each_pair's_order": {"agree": 2, "disagree": 0, "too_close_to_tell": 1}, "mean_difference": 0.797, "mean_absolute_difference_as_percent_of_the_mean_size": 113.8, "mean_absolute_difference_in_changes_between_members_as_percent_of_their_mean_size": 16.7}}}, {"quantity": "the reaction energy, in eV", "methods_and_checks": ["Plane-wave PAW DFT on slabs in the DFT code, with no zero-point terms. A learned potential proposed the structures, r²SCAN+rVV10 converged them, and any other method is a single point on those. This sort of step hasn't been checked against measurements. Where 17 of our saddles' energies from the gas were set against experiments, mostly for small molecules on silicon and metals, r²SCAN+rVV10 was off by 0.38 eV on average (70% of their mean size), and too low in 16. On the same structures the error was 0.30 eV (55%) in rev-vdW-DF2, 0.28 eV (51%) in RPBE. RPBE has no dispersion term, so can put a state that dispersion binds, as it does a large adsorbed molecule, far too high. The methods' agreement is therefore also counted without it. A value “on a cluster” is a hybrid's on the slab, corrected to the named method on a cluster that is cut from it, and so isn't independent of that hybrid's."], "members": [{"member": "at a surface Ge atom next to Ge", "r²SCAN+rVV10": 0.04, "CCSD(T) on a cluster": -0.02, "HSE06-D3(BJ)": -0.17, "rev-vdW-DF2": -0.07, "RPBE": 0.26, "ωB97M-V": 0.01}, {"member": "at a surface Ge atom next to Si", "r²SCAN+rVV10": 0.05, "CCSD(T) on a cluster": -0.03, "HSE06-D3(BJ)": -0.16, "rev-vdW-DF2": -0.07, "RPBE": 0.26, "ωB97M-V": 0.01}, {"member": "at a surface Si atom", "r²SCAN+rVV10": 0.21, "CCSD(T) on a cluster": 0.16, "HSE06-D3(BJ)": -0.01, "rev-vdW-DF2": 0.1, "RPBE": 0.42, "ωB97M-V": 0.18}], "agreement": {"margin": 0.03, "all methods but CCSD(T) on a cluster and RPBE": {"on_each_member's_sign": {"agree": 0, "disagree": 2, "too_close_to_tell": 1}, "on_each_pair's_order": {"agree": 2, "disagree": 0, "too_close_to_tell": 1}}, "all methods": {"on_each_member's_sign": {"agree": 0, "disagree": 2, "too_close_to_tell": 1}, "on_each_pair's_order": {"agree": 2, "disagree": 0, "too_close_to_tell": 1}}, "HSE06-D3(BJ) against r²SCAN+rVV10": {"on_each_member's_sign": {"agree": 0, "disagree": 2, "too_close_to_tell": 1}, "on_each_pair's_order": {"agree": 2, "disagree": 0, "too_close_to_tell": 1}, "mean_difference": -0.213, "mean_absolute_difference_as_percent_of_the_mean_size": 213.3, "mean_absolute_difference_in_changes_between_members_as_percent_of_their_mean_size": 5.9}, "rev-vdW-DF2 against r²SCAN+rVV10": {"on_each_member's_sign": {"agree": 1, "disagree": 2}, "on_each_pair's_order": {"agree": 2, "disagree": 0, "too_close_to_tell": 1}, "mean_difference": -0.113, "mean_absolute_difference_as_percent_of_the_mean_size": 113.3, "mean_absolute_difference_in_changes_between_members_as_percent_of_their_mean_size": 5.9}, "ωB97M-V against r²SCAN+rVV10": {"on_each_member's_sign": {"agree": 1, "disagree": 0, "too_close_to_tell": 2}, "on_each_pair's_order": {"agree": 2, "disagree": 0, "too_close_to_tell": 1}, "mean_difference": -0.0333, "mean_absolute_difference_as_percent_of_the_mean_size": 33.3, "mean_absolute_difference_in_changes_between_members_as_percent_of_their_mean_size": 5.9}, "CCSD(T) on a cluster against r²SCAN+rVV10": {"on_each_member's_sign": {"agree": 1, "disagree": 0, "too_close_to_tell": 2}, "on_each_pair's_order": {"agree": 2, "disagree": 0, "too_close_to_tell": 1}, "mean_difference": -0.0633, "mean_absolute_difference_as_percent_of_the_mean_size": 63.3, "mean_absolute_difference_in_changes_between_members_as_percent_of_their_mean_size": 17.6}, "RPBE against r²SCAN+rVV10": {"on_each_member's_sign": {"agree": 3, "disagree": 0}, "on_each_pair's_order": {"agree": 2, "disagree": 0, "too_close_to_tell": 1}, "mean_difference": 0.213, "mean_absolute_difference_as_percent_of_the_mean_size": 213.3, "mean_absolute_difference_in_changes_between_members_as_percent_of_their_mean_size": 5.9}}}]}